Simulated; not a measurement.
{"formula": "Eu3Rh4Al12", "space_group": "P6_3/mmc", "property": "plasma frequency and Fermi velocity", "method": {"name": "r²SCAN", "program": "The DFT code and BoltzTraP2 26.3.1", "known_error": "In our tests on 28 metals, its plasma frequencies missed the measured ones by 13% in the median and were mostly too high, most of all in the magnets Fe and FeSn, at 1.7 and 2.6 times the measured."}, "notes": ["BoltzTraP2 interpolated the bands from 1260 irreducible k-points. The sums over the Fermi surface are at 300 K, without spin–orbit coupling. The plasma frequency is Drude's, unscreened. All electrons are taken to have one mean free path λ, which isn't calculated. Correlations that make electrons heavier are left out.", "These are the figures of the magnetic order that is given, and can change much with that order.", "The remaining notes are on the crystal's structure and ground state.", "r²SCAN puts Eu's filled 4f levels too high, which narrows the gap of a compound of divalent Eu or closes it, and its volume can be 5% too small.", "r²SCAN can choose the wrong magnetic order in a metal."], "caution": "The crystal's structure or ground state is in some doubt; see the notes after the results.", "structure": {"cell": {"a": 8.845, "c": 9.612}, "sites": [["Eu", "6h", 0.1935, 0.387, 0.25], ["Rh", "2a", 0, 0, 0], ["Rh", "6g", 0.5, 0, 0], ["Al", "2b", 0, 0, 0.25], ["Al", "4f", "1/3", "2/3", 0.0047], ["Al", "6h", 0.5628, 0.1256, 0.25], ["Al", "12k", 0.1626, 0.3252, 0.5774]], "relaxed_in": "r²SCAN", "starting_structure": "a measured one from the Crystallography Open Database"}, "values": {"plasma_frequency_eV": 1.92, "rms_fermi_velocity_1e5_m_per_s": 2.21, "resistivity_times_mean_free_path_1e-16_ohm_m2": 38.7, "lowest_plasma_frequency_eV": 1.2, "highest_plasma_frequency_eV": 2.19, "resistivity_times_mean_free_path_along_best_axis_1e-16_ohm_m2": 30.8, "resistivity_times_mean_free_path_along_worst_axis_1e-16_ohm_m2": 78.6, "spin_polarisation_of_current_percent": -29}, "ground_state": {"method": "r²SCAN", "program": "dft", "energy_above_hull_meV_per_atom": 0, "magnetic_order": "ferromagnetic", "kind_of_order_is_decided_in_this_method": false}, "notes_on_the_results": {"notes": ["The plasma frequency is 2.19 eV in the ab plane and 1.20 along c, with a root mean square of 1.92.", "The resistivity times λ is 30.8 × 10⁻¹⁶ Ω m² in the ab plane and 78.6 along c, with a harmonic mean of 38.7.", "The mean plasma frequency is 1.15 eV for the majority spin and 1.54 eV for the minority spin, which add in squares. In these sums the two spins have 0.42 and 0.07 states per eV and atom, with root-mean-square velocities of 1.44 and 4.55 × 10⁵ m/s. With one relaxation time, the current's spin polarisation is 29%, in favour of the minority spin.", "The remaining notes are on the crystal's structure and ground state.", "The magnetic order is undecided, since the lowest states are too close to rank with confidence."]}, "run_times": {"this_property": ["r²SCAN single point with band energies, 25 runs (38 atoms, 180 k-points, spin-polarised): from 47 s (bands at 18 k-points) to 2.8 min (bands at 160 k-points) on 16 vCPUs (AMD EPYC), summing to 53 min.", "BoltzTraP2, band interpolation and Boltzmann transport, 6 runs (38 atoms): from 5 s (52 bands, 18 irreducible k-points) to 35 s (52 bands, 1,260 irreducible k-points) on 4 vCPUs (Intel Xeon), summing to 71 s.", "Together these used 14 vCPU-hours."]}}